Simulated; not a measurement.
{"property": "XPS core-level shifts at a defect", "host": "zinc-blende InP", "formula": "InP", "space_group": "F-43m", "defect": "an interstitial O", "symbol": "O_i(0)", "charge": 0, "series": ["Core-level shifts of O in zinc-blende InP", "Core-level shifts of the host's atoms around an interstitial guest in zinc-blende InP"], "method": "Every value is calculated by DFT, and not measured, in the plane-wave PAW program VASP 6.6.1. The cell has 216 sites, on a lattice from r²SCAN in our DFT code, with one mean-value k-point, a cutoff of 410 eV and the PAW files In, O and P_GW. The In that gets a hole has In_d instead, whose d shell is in the valence, both with the hole and without, but not in the relaxation or the table of atoms. The start is the lowest state of this charge in an earlier search of many sites, shapes and spins, in r²SCAN and HSE06. Its relaxation is in the meta-GGA r²SCAN, as a closed shell. That state's bonds, charges and core levels are used to choose at most three atoms, within 5.5 Å of the defect. On that structure, r²SCAN, the screened hybrid HSE06 and the GGA PBEsol give each one's binding energy as the difference of two total energies (ΔSCF), without and with a whole core hole. Its electron leaves the cell, the valence electrons relax, and the atoms and the other core electrons are held. The hole has no spin, and there is no spin–orbit coupling. Such an energy holds a constant of the PAW file, so only its shift is given, from a reference in the same supercell. Our own code aligns each cell with the perfect one by its far atoms' core levels, and takes out the potential of a charged defect's images, as Kumagai and Oba's point charges (Phys. Rev. B 89, 195205) in the crystal's calculated static permittivity. Bader charges are from critic2, with the smooth valence density summed in the whole density's basins, so they can differ from all-electron ones. The warm-ups start from neutral atoms' density, which in a charged cell draws a harmless warning from VASP's mixer (BRMIX).", "definitions": "A positive shift is to a higher binding energy. It's that between two peaks of one sample, with one Fermi level, in the limit of few defects. A defect that moves the Fermi level also moves all the peaks together, which isn't counted. A charged defect's own potential is counted, with no screening by free carriers or by a nearby defect of the other sign. The initial-state part is from the Kohn–Sham core level in the ground state, and the screening part is the rest, which is negative where the electrons screen the hole better than at the reference. The final state is the one that an SCF with a closed shell reached, and there are no satellites, widths or intensities. Few atoms lie beside a dilute defect, so a shift doesn't show that its peak could be seen. A small v is a vacancy.", "lab_check": "This method missed its lab check, whose mark was a mean miss of 25%. On 36 shifts of a host's atom with one or two known bonds changed, r²SCAN's mean miss was 0.63 eV, or 56% of the measured shifts' mean size (59% in HSE06 and 52% in PBEsol). Of the 34 that were measured at 0.3 eV or more, it gave 33 the right sign and 1 almost no shift, but it gave the smaller shift of Si–H in silicon the wrong sign. All are lines of O, C, Si, Ge or As, so no metal's line was checked, and none was measured at a lone defect in a bulk crystal. They are of the same bond at a surface, at an interface or in a film, where its strain, screening and charge differ. Our shift was too large in 13 of the 14 where our defect was charged (mostly O–H), and too small in 15 of the 22 where it was neutral. On 6 shifts between two forms of a guest, mostly in heavily doped or implanted samples, r²SCAN's mean miss was 2.55 eV (89%), with every sign right. Most of that miss is from two shifts in SiO₂ between forms of opposite charge, which it made about 2.5 times too large.", "known_error": "In our tests in r²SCAN, a cell about twice as large moved 35 shifts at 16 charged defects by a mean 0.02 eV (1.5% of their mean size) and at most 0.08, and 12 shifts at 6 neutral ones by a mean 0.04 eV (6%) and at most 0.15, at a deep defect in silicon. A cutoff of 600 eV with harder PAW files for the light elements moved 20 shifts by a mean 0.01 eV (0.7%). Like atoms' core levels in the perfect cells differ by up to 0.04 eV, and mostly by under 0.01, so a shift of under 0.1 eV means little. Searching 47 defects again, with three times the random moves, found a state that was over 0.1 eV lower at 5 of their 154 stable charges (3%), all in oxides.", "notes": ["With one k-point, atoms that should be alike beside a deep defect in silicon can differ in their places and shifts, and the most shifted of them is the one given. This host's narrow gap probably gives it the same error.", "In our tests on a few gas molecules, the frozen core of this PAW file for P made P 2p shifts about 8% larger than all-electron ΔSCF's in PySCF."], "lines": [{"line": "O 1s", "atom": "O1", "which": "the defect's own O", "neighbours_in_r²SCAN": "1 P at 1.58 Å and 1 In at 2.09 Å", "Bader_charge_in_r²SCAN_e": -1.42, "against": "the line of O_P(+1) in the same crystal", "shift_eV": {"r²SCAN": -0.47, "HSE06": -0.6, "PBEsol": -0.43}, "agreement_between_methods": "The three methods agree on the sign. They span 0.17 eV, or 34% of their mean size.", "parts_in_r²SCAN_eV": {"initial_state": -1.58, "screening": 1.11}, "alignment_and_images_included_in_r²SCAN_eV": -0.12, "reference_sites_in_r²SCAN": [{"neighbours": "4 In at 2.34 Å", "Bader_charge_e": -1.14}]}, {"line": "In 3d", "atom": "In3", "which": "the In whose bonds the defect changes most, or one of several such, which is on or near a site of its own, 2.1 Å from the nearest part of the defect", "neighbours_in_r²SCAN": "1 O at 2.09 Å and 3 P at 2.52 to 2.53 Å", "Bader_charge_in_r²SCAN_e": 0.99, "against": "the line of In in the perfect crystal", "shift_eV": {"r²SCAN": -0.03, "HSE06": -0.04, "PBEsol": -0.04}, "agreement_between_methods": "The three methods agree that it's within 0.1 eV of zero. They span 0.01 eV.", "parts_in_r²SCAN_eV": {"initial_state": -0.17, "screening": 0.14}, "alignment_and_images_included_in_r²SCAN_eV": 0.01, "reference_sites_in_r²SCAN": [{"neighbours": "4 P at 2.56 Å", "Bader_charge_e": 0.82}]}, {"line": "P 2p", "atom": "P2", "which": "the P whose bonds the defect changes most, or one of several such, which is on or near a site of its own, 1.6 Å from the nearest part of the defect", "neighbours_in_r²SCAN": "1 O at 1.58 Å and 3 In at 2.53 to 2.55 Å", "Bader_charge_in_r²SCAN_e": 0.41, "against": "the line of P in the perfect crystal", "shift_eV": {"r²SCAN": 1.04, "HSE06": 1.01, "PBEsol": 0.95}, "agreement_between_methods": "The three methods agree on the sign. They span 0.09 eV, or 9% of their mean size.", "parts_in_r²SCAN_eV": {"initial_state": 0.76, "screening": 0.28}, "alignment_and_images_included_in_r²SCAN_eV": 0.01, "reference_sites_in_r²SCAN": [{"neighbours": "4 In at 2.56 Å", "Bader_charge_e": -0.82}]}], "structure_in_r²SCAN": {"shape": "One O lies between the sites, with 1 P at 1.58 Å and 1 In at 2.09 Å. Of the host's other atoms, these have drawn apart: P–In from 2.56 to 3.48 Å.", "largest_force_eV_per_Å": 0.03, "triplet_above_the_closed_shell_at_this_structure_and_k_point_eV": 1.7, "nearest_and_most_shifted_atoms": {"columns": "atom, x, y and z (Å from the defect's middle), Bader charge (e), and initial-state shift (eV; In 3d, O 1s and P 2p) from its own site in the perfect crystal, or for one of the defect's own atoms from its reference. The initial-state shifts of In are rough here, with the d shell frozen, which has moved them by up to 0.6 eV, or more than their size", "rows": ["O1 0.000 0.000 0.000 -1.42 -1.58", "P2 -0.687 -1.299 0.592 +0.41 +0.76", "In3 1.351 0.629 -1.459 +0.99 -0.19", "In4 -2.118 0.232 2.004 +0.82 -0.23", "P5 2.647 1.891 0.306 -0.81 -0.06", "P6 -0.429 1.877 -2.747 -0.81 -0.05", "In7 1.006 -2.714 1.868 +0.79 -0.20", "In8 -1.969 -2.693 -1.123 +0.78 -0.18", "P9 -0.474 1.743 3.266 -0.81 +0.02", "In10 1.010 3.202 1.768 +0.84 +0.06", "P11 -3.382 1.743 0.361 -0.81 +0.02", "In12 -1.885 3.206 -1.118 +0.84 +0.06", "P13 2.566 -1.208 -2.678 -0.83 +0.08", "P14 2.499 -1.163 3.258 -0.82 +0.02", "In15 3.997 0.301 1.783 +0.83 +0.04", "P16 -3.375 -1.160 -2.617 -0.82 +0.02", "P17 -3.560 -1.243 3.449 -0.82 -0.10", "In18 4.091 3.361 -1.170 +0.82 -0.09"]}, "references": {"O_P(+1)": "One O lies on a 4-fold site of P, with 4 In at 2.34 Å."}, "primitive_cell_Å": ["2.9534 -2.9534 0.0000", "-2.9534 0.0000 -2.9533", "2.9534 2.9534 0.0000"], "supercell_matrix": [[-3, -6, -3], [-3, 0, 3], [-3, 0, -3]], "nearest_image_Å": 17.7}, "run_times": ["r²SCAN relaxation in VASP, with core levels and a triplet's single point, 2 runs (216 to 217 atoms): 2,052 to 7,838 s each on 16 vCPUs (AMD EPYC).", "r²SCAN relaxation of the perfect cell in VASP, with core levels (216 atoms): 463 s on 16 vCPUs (Intel Xeon).", "r²SCAN single point in VASP, and its Bader charges in critic2, 3 runs (216 to 217 atoms): 436 to 734 s each on 16 vCPUs (AMD EPYC).", "r²SCAN single points without a core hole and with each, in VASP, from a semilocal warm-up, 5 runs (216 to 217 atoms): 1,301 to 2,905 s each on 16 vCPUs (AMD EPYC, Intel Xeon).", "HSE06 single point without a core hole, in VASP, from a semilocal warm-up, 5 runs (216 to 217 atoms): 1,694 to 3,259 s each on 16 vCPUs (AMD EPYC, Intel Xeon).", "HSE06 single point with a core hole, in VASP, from a semilocal warm-up, 6 runs (216 to 217 atoms): 2,333 to 3,146 s each on 16 vCPUs (AMD EPYC, Intel Xeon).", "PBEsol single points without a core hole and with each, in VASP, from a semilocal warm-up, 5 runs (216 to 217 atoms): 555 to 1,159 s each on 16 vCPUs (AMD EPYC).", "PBEsol single point without a core hole, in VASP, from a semilocal warm-up (216 atoms): 196 s on 16 vCPUs (Intel Xeon)."]}